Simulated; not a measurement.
{"formula": "CsNiNpSe3", "space_group": "P2_1/m", "property": "Bader charges", "method": {"name": "r²SCAN+rVV10, with Bader's analysis of the density", "program": "our DFT code", "known_error": "In our tests on over 100 crystals, our DFT code's and VASP's mean charges of an element differed by 0.01 e in the median, and by about 0.3 e at most, in perchlorates, where our DFT code's match a calculation with all the electrons."}, "notes": ["Sites are numbered by element in the order of the structure's list, and are given only where an element's atoms differ by 0.05 e or more.", "A Bader charge is not an oxidation state: in a salt it's usually smaller, and in an alloy it also counts how the atoms share the space.", "Our own script averages the atoms' charges, and gives any maximum of the density on a bond between two like atoms of a non-metal or metalloid to those atoms.", "Electrons between the atoms, as in an electride, count as an atom's unless the density has a maximum there.", "The values leave out spin–orbit coupling.", "The remaining notes are on the crystal's structure and ground state.", "A partly filled 5f shell has several states in r²SCAN, and a calculation can end in one that is up to 0.1 eV per atom above the lowest, with another gap and another ranking of the magnetic orders.", "The ground state's moments on neptunium are the spins alone, without the orbital moments that spin–orbit coupling brings. The real moments on neptunium, and their order, may be quite different, or they may vanish.", "r²SCAN puts the filled 5f levels of neptunium too high and the empty ones too low, which can close a gap.", "Without a U, r²SCAN+rVV10 can turn an insulating sulfide or selenide with moments into a metal, as r²SCAN did GaV₄S₈ in our tests, though most such metals had no gap in HSE06 either.", "r²SCAN+rVV10 can give a metal moments that are too large, or that the real one lacks, and can choose the wrong order."], "caution": "The crystal's structure or ground state is in some doubt; see the notes after the results.", "values": {"mean_charges_e": {"Cs": 0.8, "Ni": 0.45, "Np": 1.82, "Se": -1.02}, "charges_of_unlike_sites_e": {"Se1": -1.05, "Se2": -1.16, "Se3": -0.85}, "mean_basin_volumes_Å3": {"Cs": 37.2, "Ni": 13.8, "Np": 20.9, "Se": 34.6}}, "structure": {"cell": {"a": 9.76, "b": 4.111, "c": 9.807, "beta": 111.36}, "sites": [["Cs", "2e", 0.2057, 0.25, 0.2426], ["Ni", "2e", 0.0782, 0.25, 0.5904], ["Np", "2e", 0.6758, 0.25, 0.1552], ["Se", "2e", 0.1232, 0.25, 0.8497], ["Se", "2e", 0.5307, 0.25, 0.8392], ["Se", "2e", 0.8195, 0.25, 0.4639]], "relaxed_in": "r²SCAN+rVV10", "starting_structure": "a calculated one from the Alexandria database"}, "ground_state": {"method": "r²SCAN+rVV10", "program": "our DFT code", "energy_above_hull_meV_per_atom": 17, "magnetic_order": "antiferromagnetic", "kind_of_order_is_decided_in_this_method": false}, "notes_on_the_results": {"notes": ["The basins leave out 4% of the cell, where the density is under 0.001 electrons per bohr³.", "The remaining notes are on the crystal's structure and ground state.", "The magnetic order is undecided, since the lowest states are too close to rank with confidence."]}, "run_times": {"this_property": ["Our DFT code, r²SCAN+rVV10 single point with Bader charges (24 atoms, 140 k-points, spin-polarised): 10 min on 32 vCPUs (Intel Xeon)."]}}